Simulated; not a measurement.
{"formula": "Ni2Rh9Ir", "space_group": "P4/mmm", "property": "Bader charges", "method": {"name": "r²SCAN, with Bader's analysis of the density", "program": "our DFT code", "known_error": "In our tests on over 100 crystals, our DFT code's and VASP's mean charges of an element differed by 0.01 e in the median, and by about 0.3 e at most, in perchlorates, where our DFT code's match a calculation with all the electrons."}, "notes": ["Sites are numbered by element in the order of the structure's list, and are given only where an element's atoms differ by 0.05 e or more.", "A Bader charge is not an oxidation state: in a salt it's usually smaller, and in an alloy it also counts how the atoms share the space.", "Our own script averages the atoms' charges, and gives any maximum of the density on a bond between two like atoms of a non-metal or metalloid to those atoms.", "Electrons between the atoms, as in an electride, count as an atom's unless the density has a maximum there.", "The values leave out spin–orbit coupling.", "The remaining notes are on the crystal's structure and ground state.", "r²SCAN can give a metal moments that are too large, or that the real one lacks, and can choose the wrong order."], "caution": "The crystal's structure or ground state is in some doubt; see the notes after the results.", "structure": {"cell": {"a": 3.77, "c": 11.278}, "sites": [["Ni", "2g", 0, 0, 0.3374], ["Rh", "1c", 0.5, 0.5, 0], ["Rh", "2e", 0, 0.5, 0.5], ["Rh", "2h", 0.5, 0.5, 0.3341], ["Rh", "4i", 0, 0.5, 0.1691], ["Ir", "1a", 0, 0, 0]], "relaxed_in": "r²SCAN", "starting_structure": "a calculated one from the Alexandria database"}, "values": {"mean_charges_e": {"Ni": 0.26, "Rh": -0.04, "Ir": -0.12}, "charges_of_unlike_sites_e": {"Rh1": 0.05, "Rh2": -0.09, "Rh3": -0.09, "Rh4": -0.02}, "mean_basin_volumes_Å3": {"Ni": 10.4, "Rh": 13.8, "Ir": 15.0}}, "ground_state": {"method": "r²SCAN", "program": "our DFT code", "energy_above_hull_meV_per_atom": 21, "magnetic_order": "antiferromagnetic", "kind_of_order_is_decided_in_this_method": false}, "notes_on_the_results": {"notes": ["The remaining notes are on the crystal's structure and ground state.", "The magnetic order is undecided, since the lowest states are too close to rank with confidence."]}, "run_times": {"this_property": ["Our DFT code, r²SCAN single point with Bader charges (24 atoms, 392 k-points, spin-polarised): 96 s on 16 vCPUs (Intel Xeon)."]}}